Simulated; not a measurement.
{"formula": "Y2FeGaC", "space_group": "P4/mmm", "property": "surface energy and work function", "of": {"face": "(1 0 0)", "terminations": ["YGa, with YFeC at 2.49 Å beneath it as cut", "YFeC, with YGa at 2.49 Å beneath it as cut"]}, "method": {"name": "r²SCAN on a slab", "program": "dft", "known_error": "In our r²SCAN tests on four faces of Fe and Ni, work functions were 0.25 to 1.0 eV too low, and Fe's mean surface energy matched measurement; other magnets' are untested."}, "notes": ["The slab was started in the crystal's magnetic order, and no other was tried at the face.", "The surface stress is rough: in our test on one face of a metal, it went from 0.8 to 1.9 N/m with the mesh and the thickness.", "The moments are sizes, for each element's outermost atoms, however deep those lie. Each is within a sphere whose radius is about 0.4 of its atom's shortest bond, so a change in that bond at the face changes the value by that alone.", "The cut breaks 10.7 Y–Fe (3.12 Å), 10.7 Y–Ga (3.12 Å), 10.7 Y–Y (3.52 Å) and 5.3 Y–C (2.49 Å) bonds per nm², for the two new faces together.", "The slab's two sides differ, so its energy and stress are their means, and any pair of numbers is in the order of the terminations.", "The slab is bare and stoichiometric. A learned potential (PET-OMat) chose its cut and starting positions, from which r²SCAN relaxed it, with its middle held. A reconstruction may have been missed, and no other thickness was tried.", "The remaining notes are on the crystal's structure and ground state.", "r²SCAN puts the magnetic metals Cr, Fe and Co too low in energy beside many of their compounds, so one that has been made can seem unstable, most of all where that element is among its competing phases.", "r²SCAN can give a metal moments that are too large, or that the real one lacks, and can choose the wrong order."], "caution": "Some of these results are doubtful; see the notes after them.", "values": {"mean_surface_energy_J_per_m2": 1.28, "work_function_eV": [3.73, 3.13], "mean_tensile_surface_stress_averaged_over_directions_N_per_m": 1.9, "outer_atoms_move_out_from_slab_middle_A": [{"Y": -0.04, "Ga": -0.06}, {"Y": 0.12, "Fe": -0.23, "C": -0.04}], "moment_within_spheres_of_topmost_atoms_μB": [{"Fe": 2.14}, {"Fe": 2.19}], "their_moment_within_spheres_in_the_crystal_μB": [{"Fe": 2.15}, {"Fe": 2.15}]}, "structure": {"cell": {"a": 4.98, "c": 3.756}, "sites": [["Y", "2e", 0, 0.5, 0.5], ["Fe", "1a", 0, 0, 0], ["Ga", "1c", 0.5, 0.5, 0], ["C", "1b", 0, 0, 0.5]], "relaxed_in": "r²SCAN", "starting_structure": "a calculated one from the Alexandria database", "slab": {"atoms": 30, "thickness_A": 14.9, "surface_cell": {"a": 6.24, "b": 6.24, "gamma": 74.0}}}, "ground_state": {"method": "r²SCAN", "program": "dft", "energy_above_hull_meV_per_atom": 30, "magnetic_order": "antiferromagnetic"}, "notes_on_the_results": {"notes": ["The final run leaves forces of up to 0.28 eV/Å, so the slab isn't fully relaxed."]}, "run_times": {"this_property": ["The learned potential PET-OMat, first guess at the structure, which DFT may not use (10 atoms): 6 s on 4 vCPUs (AMD EPYC).", "The learned potential PET-OMat, screening and relaxations of candidate slabs, 3 runs (at most 96 atoms): from 32 s (1 face) to 4.6 min (12 faces) on 16 vCPUs (AMD EPYC), summing to 7.2 min.", "r²SCAN relaxation in a fixed cell, 5 runs (spin-polarised, cell with vacuum): from 69 s (30 atoms, 25 k-points, 6 steps) to 11 min (60 atoms, 16 k-points, 11 steps) on 16 vCPUs, summing to 27 min.", "r²SCAN single point, 9 runs (spin-polarised): from 16 s (10 atoms, 1,134 k-points) to 6.5 min (30 atoms, 64 k-points, cell with vacuum) on 16 vCPUs, summing to 27 min.", "Together these used 16 vCPU-hours.", "These runs were for 5 cuts of its faces together."]}}